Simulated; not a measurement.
{"material": "amorphous SiO₂/largely crystalline HfO₂ with an oxide layer of 50% Ba and 50% V", "family": "dipole layers between amorphous silica and largely crystalline hafnia", "design": {"dopant": "Ba", "codopant": "V", "share": 50}, "added_cations_1e14_per_cm2": {"Ba": 3.63, "V": 3.63}, "method": "Learned potentials made this structure. NEP89 quenched the two films, and PET-MAD relaxed them, and then, with every mass set to 25 u, melted the middle of the stack at 5000 K, held it at 3200 K for 4.5 ps, cooled it to 1400 K in 9 ps and then to 100 K, and relaxed it. r²SCAN at 500 eV (PAW, Γ point, dipole correction) then relaxed it for up to 12 steps, towards 0.12 eV/Å. Atoms tagged 0 stayed where the potentials put them, and those tagged 2 moved as one body. The undoped stacks' and crystalline oxides' values were calculated beforehand in the DFT code, with the same PAW files. A threshold shift is the vacuum step of a blank, which is the same stack with a layer of HfO₂, less this stack's.", "check_against_measurements": "This method missed its check: for six elements, differences between mean shifts were 0.32 V off, where 0.25 was allowed and predicting no change gives 0.44. That supports a large change's direction, and not its size. The other quantities are unchecked. No measured shift was compared for Ba. No measured shift was compared for V.", "limits": "There is no silicon channel, gate metal or fixed charge, and the layer was put at the interface by hand. The potentials have no explicit long-range electrostatics. PET-MAD's energies favour large dipoles more than r²SCAN's do, so it probably exaggerates differences between layers. The slab's free faces can set its gap. The melt's height is fixed by an assumed volume for each oxide, which the added thickness mostly repeats.", "note": "This is one small glass. Its step scatters from glass to glass by 0.6 to 1.2 V, depending on the layer, so only the mean of many is a prediction. A state's shares are as the DFT code divides it among the atoms, and another division would give other shares.", "zero_of_the_shifts": "The blank only adds HfO₂ to HfO₂, which should shift nothing, yet its vacuum step lies 0.26 ± 0.05 V from that of the stack with no layer, for an unknown cause. So the zero of these shifts is unsure by about that much, and those from the blank were mostly more negative than the measured ones.", "threshold_shift_of_all_cells_V": {"mean": -0.621, "standard_error": 0.083, "cells": 127, "mean_from_the_stack_with_no_layer": -0.362}, "r2SCAN": {"vacuum_step_hafnia_less_silica_eV": -1.948, "slab_gap_eV": 2.519, "highest_filled_state_shares": {"O": 0.94, "Si": 0.04, "Hf": 0.0, "Ba": 0.01, "V": 0.0}, "lowest_empty_state_shares": {"O": 0.27, "Si": 0.0, "Hf": 0.03, "Ba": 0.0, "V": 0.7}, "threshold_shift_V": 0.56, "largest_force_left_eV_per_angstrom": 0.105, "dopants": {"Ba": {"effective_coordination_number": 5.93, "oxygen_bond_angstrom": 2.721, "share_of_its_oxygens_on_Si": 0.32, "share_of_its_oxygens_on_Hf": 0.5}, "V": {"effective_coordination_number": 3.79, "oxygen_bond_angstrom": 1.711, "share_of_its_oxygens_on_Si": 0.27, "share_of_its_oxygens_on_Hf": 0.27}}, "Si_O_Si_bridges": 43, "oxygens_on_one_Si": 10, "O_O_bonds": 0}, "structure_from_the_learned_potentials": {"cell_angstrom": [10.5, 10.5, 30.0], "elements": "O O O Si O O Si Si O O O O O O Si O O Si Si O O O Si O O Si Si Si Si O O O Si Si O O O O O O O O O Si O Si O O O O O O Si Si Si O Si O Si O Si O O Si O Si Si O O O O O O O Hf O O O Hf O O O Hf O O O O Hf Hf Hf O Hf Hf Hf O Hf Hf O Hf O Hf Hf O O O Hf Hf O O O O O Hf O O O Hf O O O Hf Hf O Hf O Hf Hf O O O O O O O O O Hf O O O O O O O O O Ba O Ba O Ba O V O O O O O V O V O V O Ba O", "tags": "0010101110110011100001100000111101010111100011001100110001111111000011002121222112111212221121211121112122122111121222122221211111122211222212121111111111111111111111", "positions_angstrom": [[1.993, 1.491, 8.959], [4.124, 2.274, 7.562], [2.143, 7.346, 12.071], [9.264, 4.665, 6.038], [0.66, 8.365, 10.074], [5.684, 2.677, 5.531], [4.643, 9.741, 9.579], [3.782, 3.731, 11.371], [8.007, 1.016, 10.211], [8.797, 4.752, 7.592], [9.241, 6.899, 11.078], [1.199, 5.881, 9.959], [2.145, 7.383, 8.022], [10.11, 0.345, 8.714], [6.586, 5.081, 11.026], [8.934, 6.666, 13.785], [3.536, 3.513, 9.795], [0.971, 0.713, 7.952], [4.201, 2.12, 5.956], [4.209, 0.537, 5.594], [8.827, 8.846, 6.048], [5.046, 8.517, 17.124], [8.654, 10.417, 9.268], [0.707, 1.694, 6.669], [6.186, 9.282, 6.027], [2.077, 8.446, 6.79], [9.853, 7.606, 6.357], [4.667, 9.713, 6.415], [3.984, 0.796, 11.893], [4.634, 8.196, 12.348], [7.937, 4.934, 11.975], [6.76, 4.658, 9.443], [0.854, 7.152, 8.987], [9.193, 5.914, 12.34], [7.365, 2.613, 7.662], [3.453, 2.309, 12.145], [4.688, 10.034, 8.004], [3.423, 8.756, 10.083], [5.311, 4.224, 11.61], [2.738, 4.831, 11.902], [2.867, 10.101, 12.256], [10.065, 7.369, 7.984], [2.804, 2.816, 5.383], [7.881, 3.848, 8.579], [4.389, 0.666, 10.333], [8.706, 2.241, 11.018], [1.689, 9.894, 7.394], [1.978, 3.761, 7.66], [0.241, 5.365, 12.408], [6.207, 6.634, 11.036], [3.549, 8.567, 6.114], [7.71, 10.076, 8.051], [3.188, 8.534, 11.684], [1.552, 5.866, 11.564], [2.926, 2.761, 8.529], [8.186, 3.61, 5.365], [1.425, 3.113, 6.275], [5.968, 9.085, 10.231], [9.813, 8.417, 11.009], [8.698, 9.08, 10.099], [6.09, 8.149, 11.569], [7.398, 2.48, 12.084], [5.305, 0.549, 12.801], [9.416, 3.125, 17.234], [9.304, 6.249, 5.621], [7.235, 2.443, 6.039], [7.643, 9.903, 6.44], [7.726, 0.898, 5.749], [8.85, 3.335, 9.801], [10.004, 1.968, 11.848], [0.268, 4.088, 5.704], [0.856, 7.983, 5.806], [8.286, 4.796, 24.583], [6.867, 8.252, 20.745], [1.742, 3.043, 24.207], [10.137, 1.649, 17.195], [8.284, 1.296, 24.578], [0.27, 10.044, 22.821], [9.657, 8.293, 23.108], [4.118, 1.218, 20.933], [4.141, 8.31, 20.884], [0.268, 3.045, 22.82], [5.428, 8.192, 19.266], [6.588, 6.543, 18.891], [9.385, 4.813, 20.915], [2.993, 10.051, 22.624], [1.318, 6.638, 18.858], [1.742, 10.044, 24.209], [1.743, 6.542, 24.202], [6.993, 6.543, 24.21], [10.296, 4.512, 17.202], [2.66, 3.059, 20.507], [4.409, 8.296, 23.105], [2.634, 10.046, 20.554], [3.037, 8.296, 24.575], [7.916, 10.037, 20.512], [7.967, 6.51, 20.498], [6.824, 1.286, 20.768], [6.989, 3.043, 24.207], [1.168, 3.037, 19.092], [7.904, 3.037, 20.527], [0.155, 4.884, 19.239], [0.594, 1.295, 24.635], [6.442, 10.032, 19.008], [3.037, 4.793, 24.573], [9.656, 1.294, 23.108], [0.122, 1.235, 19.227], [5.845, 8.298, 24.635], [5.518, 3.043, 22.817], [3.846, 10.068, 18.889], [9.365, 1.297, 20.877], [2.901, 9.89, 16.095], [5.338, 1.359, 19.285], [2.995, 6.545, 22.619], [6.513, 2.979, 18.977], [5.521, 6.546, 22.821], [4.404, 1.293, 23.107], [0.596, 4.797, 24.633], [9.301, 6.631, 18.96], [8.244, 10.044, 22.624], [6.992, 10.044, 24.207], [9.654, 4.794, 23.108], [8.287, 8.294, 24.581], [5.357, 4.722, 19.176], [0.596, 8.291, 24.634], [2.751, 6.543, 20.477], [0.101, 8.294, 19.403], [6.261, 5.24, 14.63], [1.58, 8.274, 20.813], [1.59, 1.26, 20.757], [3.858, 4.322, 15.017], [8.243, 6.544, 22.625], [0.271, 6.543, 22.813], [5.844, 4.794, 24.632], [4.012, 3.03, 19.034], [1.621, 4.868, 20.706], [4.408, 4.794, 23.103], [5.843, 1.293, 24.634], [2.99, 3.04, 22.62], [3.035, 1.296, 24.583], [4.135, 4.831, 20.922], [8.24, 3.048, 22.623], [9.382, 8.296, 20.994], [5.523, 10.045, 22.814], [7.283, 8.243, 15.168], [10.009, 9.024, 12.458], [0.473, 0.542, 13.562], [9.148, 3.137, 18.93], [3.419, 6.502, 16.29], [1.206, 9.997, 18.98], [7.83, 0.208, 16.555], [5.996, 2.474, 14.647], [5.439, 4.066, 15.405], [4.047, 6.522, 18.904], [6.832, 4.789, 20.682], [5.441, 4.733, 17.085], [9.512, 9.296, 14.947], [9.205, 9.936, 18.943], [4.158, 10.012, 17.117], [5.136, 0.923, 17.078], [6.658, 1.568, 13.342], [8.104, 3.233, 16.374], [8.423, 8.423, 13.982], [7.288, 8.596, 12.533], [8.017, 5.968, 16.424], [7.814, 0.59, 13.956]]}, "structure_after_r2SCAN": {"cell_angstrom": [10.5, 10.5, 30.0], "elements": "O O O Si O O Si Si O O O O O O Si O O Si Si O O O Si O O Si Si Si Si O O O Si Si O O O O O O O O O Si O Si O O O O O O Si Si Si O Si O Si O Si O O Si O Si Si O O O O O O O Hf O O O Hf O O O Hf O O O O Hf Hf Hf O Hf Hf Hf O Hf Hf O Hf O Hf Hf O O O Hf Hf O O O O O Hf O O O Hf O O O Hf Hf O Hf O Hf Hf O O O O O O O O O Hf O O O O O O O O O Ba O Ba O Ba O V O O O O O V O V O V O Ba O", "tags": "0010101110110011100001100000111101010111100011001100110001111111000011002121222112111212221121211121112122122111121222122221211111122211222212121111111111111111111111", "positions_angstrom": [[1.993, 1.491, 8.959], [4.124, 2.274, 7.562], [2.138, 7.338, 12.045], [9.264, 4.665, 6.038], [0.668, 8.367, 10.071], [5.684, 2.677, 5.531], [4.643, 9.738, 9.571], [3.785, 3.732, 11.35], [8.005, 1.014, 10.203], [8.797, 4.752, 7.592], [9.258, 6.89, 11.058], [1.189, 5.874, 9.945], [2.145, 7.383, 8.022], [10.11, 0.345, 8.714], [6.578, 5.087, 11.016], [8.965, 6.62, 13.761], [3.548, 3.523, 9.78], [0.971, 0.713, 7.952], [4.201, 2.12, 5.956], [4.209, 0.537, 5.594], [8.827, 8.846, 6.048], [4.977, 8.221, 16.921], [8.657, 10.415, 9.263], [0.707, 1.694, 6.669], [6.186, 9.282, 6.027], [2.077, 8.446, 6.79], [9.853, 7.606, 6.357], [4.667, 9.713, 6.415], [3.96, 0.794, 11.851], [4.622, 8.188, 12.342], [7.937, 4.931, 11.956], [6.759, 4.655, 9.441], [0.854, 7.152, 8.987], [9.209, 5.89, 12.302], [7.365, 2.613, 7.662], [3.458, 2.311, 12.126], [4.688, 10.034, 8.004], [3.431, 8.744, 10.072], [5.302, 4.236, 11.601], [2.736, 4.823, 11.877], [2.852, 10.099, 12.232], [10.065, 7.369, 7.984], [2.804, 2.816, 5.383], [7.881, 3.848, 8.579], [4.355, 0.671, 10.295], [8.688, 2.248, 11.001], [1.689, 9.894, 7.394], [1.978, 3.761, 7.66], [0.256, 5.348, 12.396], [6.217, 6.643, 11.022], [3.549, 8.567, 6.114], [7.71, 10.076, 8.051], [3.182, 8.531, 11.668], [1.557, 5.857, 11.54], [2.926, 2.761, 8.529], [8.186, 3.61, 5.365], [1.425, 3.113, 6.275], [5.965, 9.105, 10.25], [9.822, 8.413, 11.002], [8.702, 9.088, 10.112], [6.081, 8.148, 11.573], [7.339, 2.495, 12.015], [5.301, 0.529, 12.725], [9.543, 2.906, 16.954], [9.304, 6.249, 5.621], [7.235, 2.443, 6.039], [7.643, 9.903, 6.44], [7.726, 0.898, 5.749], [8.858, 3.336, 9.79], [9.962, 2.004, 11.872], [0.268, 4.088, 5.704], [0.856, 7.983, 5.806], [8.252, 4.547, 24.338], [6.841, 7.997, 20.503], [1.708, 2.795, 23.962], [10.266, 1.432, 16.961], [8.25, 1.048, 24.334], [0.236, 9.796, 22.577], [9.623, 8.045, 22.864], [4.092, 0.964, 20.69], [4.111, 8.069, 20.653], [0.234, 2.797, 22.575], [5.407, 7.936, 19.029], [6.57, 6.286, 18.647], [9.356, 4.55, 20.668], [2.959, 9.802, 22.379], [1.318, 6.418, 18.592], [1.708, 9.796, 23.965], [1.709, 6.294, 23.958], [6.959, 6.295, 23.966], [10.409, 4.298, 16.964], [2.642, 2.818, 20.275], [4.374, 8.047, 22.861], [2.616, 9.795, 20.313], [3.003, 8.047, 24.331], [7.883, 9.794, 20.271], [7.941, 6.258, 20.248], [6.799, 1.05, 20.514], [6.955, 2.795, 23.963], [1.159, 2.804, 18.89], [7.9, 2.792, 20.255], [0.144, 4.652, 19.004], [0.56, 1.046, 24.391], [6.423, 9.78, 18.779], [3.003, 4.545, 24.329], [9.622, 1.046, 22.863], [0.131, 0.989, 18.995], [5.811, 8.049, 24.391], [5.484, 2.794, 22.573], [3.829, 9.801, 18.655], [9.341, 1.08, 20.629], [2.842, 9.563, 15.91], [5.309, 1.115, 19.036], [2.961, 6.297, 22.375], [6.503, 2.725, 18.706], [5.487, 6.297, 22.576], [4.37, 1.045, 22.863], [0.562, 4.548, 24.388], [9.288, 6.384, 18.723], [8.21, 9.796, 22.38], [6.958, 9.796, 23.963], [9.62, 4.546, 22.864], [8.253, 8.046, 24.336], [5.327, 4.475, 18.943], [0.562, 8.043, 24.389], [2.723, 6.311, 20.253], [0.074, 8.061, 19.167], [5.952, 5.277, 14.421], [1.538, 8.027, 20.582], [1.57, 1.007, 20.521], [3.523, 4.306, 14.869], [8.209, 6.296, 22.38], [0.237, 6.295, 22.569], [5.81, 4.546, 24.388], [3.991, 2.783, 18.803], [1.594, 4.645, 20.469], [4.374, 4.545, 22.859], [5.808, 1.045, 24.389], [2.956, 2.791, 22.376], [3.001, 1.047, 24.339], [4.105, 4.576, 20.689], [8.206, 2.799, 22.379], [9.35, 8.053, 20.749], [5.489, 9.797, 22.57], [7.338, 8.15, 15.163], [10.006, 8.998, 12.462], [0.448, 0.586, 13.578], [9.144, 2.918, 18.63], [2.987, 6.386, 16.252], [1.203, 9.745, 18.738], [7.812, 0.138, 16.435], [5.839, 2.503, 14.529], [5.136, 4.068, 15.155], [4.028, 6.271, 18.703], [6.809, 4.533, 20.435], [5.336, 4.513, 16.864], [9.519, 9.302, 14.906], [9.196, 9.721, 18.721], [4.136, 9.734, 16.882], [5.081, 0.673, 16.852], [6.609, 1.59, 13.274], [8.283, 2.975, 16.019], [8.452, 8.382, 13.958], [7.28, 8.581, 12.55], [7.9, 5.677, 16.151], [7.763, 0.624, 13.891]]}, "run_times": ["melt and quench of 2 cells with the learned potential PET-MAD, 64 runs (166 atoms): 2,913 to 5,235 s each on 4 vCPUs (AMD EPYC, Intel Xeon).", "r²SCAN relaxation, 128 runs (166 atoms): 122 to 1,188 s each on 16 vCPUs (AMD EPYC, Intel Xeon).", "HSE06 single point, 4 runs (166 atoms): 581 to 1,053 s each on 16 vCPUs (AMD EPYC)."]}